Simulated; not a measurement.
{"property": "formation energy and charge levels of a defect in a 2D semiconductor or insulator", "host": "monolayer WS₂ (2H)", "formula": "WS2", "defect": "Nb on a site of W beside F on a site of S", "symbol": "Nb_W–F_S", "series": ["Atoms on a site of W, beside F on a site of S, in monolayer WS₂, with what is put in changing", "Monolayers with Nb on the site of a cation beside F on the site of an anion, with the host changing"], "method": "Plane-wave PAW DFT in our DFT code, on a free-standing monolayer that repeats only in its plane, with no symmetry and no vibrations. r²SCAN+rVV10 made 65 rough relaxations in a cell of 48 sites at one k-point, from different sites, remade bonds, random moves and net spins, and from the lowest neutral shapes among 120 relaxations in the learned potential PET-MAD and in another. r²SCAN+rVV10 relaxed the lowest few at each charge in the main cell of 108 sites at Γ, and HSE06, which has no dispersion here, relaxed the lowest few of those, and each charge's shape at the next. r²SCAN+rVV10 also tried HSE06's lowest. rev-vdW-DF2 relaxed only r²SCAN+rVV10's lowest, or failing that HSE06's. Each of these three functionals has its own lattice, which is held. Forces were brought under 0.025 eV/Å. The charges from −2 to +2 were tried. The screened hybrid is a single point on HSE06's structure. It is r²SCAN with a share of exact exchange that follows the sheet's calculated screening, from 7% at short range to 100% at long range. Spin–orbit coupling is only in the values that name it, which are single points with any moment along the normal. Each listed charge's lowest state in the main cell was tested by our DFT code's search for lower electronic states. A charged cell is corrected to a lone defect by our own form of the dielectric-slab correction (after Komsa and others, Phys. Rev. X 4, 031044), with r²SCAN+rVV10's static polarisabilities and the far atoms' potentials.", "lab_check_and_known_error": "This kind missed its lab check for levels, sites and ionisation energies, and passed it for the type of doping. The levels were measured by tunnelling in Mo and W dichalcogenides on substrates, while these sheets are free, and are themselves uncertain by 0.1 to 0.35 eV. With spin–orbit shifts added, HSE06's one-electron levels missed 21 measured depths by 0.30 eV on average (14% of the gap, against a mark of 10%), mostly by being shallower, and ordered 87% of clearly different pairs rightly. Its charge transition levels missed 12 by 0.29 eV (15%), the screened hybrid's by 0.27 (14%), and both ordered only 55% rightly. HSE06 had the measured type of doping in 24 of 26 cases, and the site, shape or spin in 10 of 14, some of them measured on thicker crystals, and two hosts' ionisation energies missed by 3% on average. Before doubtful measurements were set aside those were 25 of 29, 10 of 15 and, for three hosts, 6%. No formation energy was checked against a measurement. In r²SCAN+rVV10, and mostly in Mo and W dichalcogenides, a cell about twice as large moved formation energies and levels by 0.02 eV on average (under 1% of the mean energy or gap), though a shallow carrier's can move by 0.2. In that functional VASP repeated 49 formation energies to 0.02 eV on average (0.7% of their mean size), and 99 levels to under 0.01 eV (0.3% of the gap). In 59 cases from across this kind, a search with three times the starts found an HSE06 state that was over 0.1 eV lower (4% of a typical gap) at 10 of 195 charges, by up to 0.85 eV, though at none in a Mo or W dichalcogenide.", "definitions": "A defect counts as named while its guests stay near their sites and no other atom leaves its own by most of a bond. Other defects of the same atoms, such as swaps, weren't searched in full. Charge transition levels are thermodynamic, between the lowest shapes and spins found at each charge, and include the weakly screened energy of charging a sheet in vacuum. Of the band gaps, only the screened hybrid's and G₀W₀'s have that energy too, so a level just beyond another method's edge (a negative depth) can be inside a free sheet's gap. The screened hybrid's depths can be a few tenths of an eV too large, as its gap is mostly wider than G₀W₀'s and lacks spin–orbit coupling. A substrate or a dielectric would narrow the gap, and make donors and acceptors shallower. A carrier spreads over the cell if its mean weight on the outer half of the atoms is over 60% of that on all. A charge that is only such a carrier isn't counted, and a method that doesn't hold a charge has no value for its levels. A defect that is positive at mid-gap acts as a donor, and one that is negative as an acceptor, while a neutral one may still be a deep trap. There two charges are given where a level lies within 0.1 eV, and a neutral defect's spread carrier counts as given up. The screening length is 2π times the in-plane polarisability. One-electron levels are Kohn–Sham eigenvalues above that method's valence band, aligned by the far atoms with no charge correction. They're among the ten bands on either side of the last filled one, less those that spread over the cell. Without spin or spin–orbit coupling each holds two electrons. HSE06's solid reservoirs have r²SCAN+rVV10's cells, which are scaled to its own minimum unless they hold layers, chains or molecules. In a limit that is rich in one of the host's elements, the monolayer sets the other's, and no further compound is considered. A method in which the monolayer is unstable against its elements has no such limits. Heights count from the bent sheet, and nearest atoms are in Å from the defect's middle, with z along the normal. Moments are Hirshfeld's. A small v is a vacancy.", "notes": ["At the charge +2, r²SCAN+rVV10 didn't hold a further hole at the defect.", "In HSE06 the level to the charge -2 lies well inside the conduction band, and isn't listed.", "In the screened hybrid the charge +1 is stable over less than 0.15 eV, which is within the method's error."], "host_values": {"lattice_constants_Å": {"HSE06": [3.159], "r²SCAN+rVV10": [3.17], "rev-vdW-DF2": [3.173]}, "bonds_in_HSE06_Å": {"W–S": [2.4]}, "band_gap_eV": {"HSE06": 2.36, "screened hybrid": 2.93, "r²SCAN+rVV10": 1.97, "rev-vdW-DF2": 1.86, "r²SCAN+rVV10 with spin–orbit coupling": 1.71, "G₀W₀ from r²SCAN, on HSE06's structure": 2.7}, "valence_band_from_the_vacuum_eV": {"HSE06": -6.11, "screened hybrid": -6.43, "r²SCAN+rVV10": -5.95, "rev-vdW-DF2": -5.93, "r²SCAN+rVV10 with spin–orbit coupling": -5.72}, "static_screening_length_in_r²SCAN+rVV10_Å": 37.7, "formation_energy_eV_per_formula_unit": {"HSE06": -2.74, "r²SCAN+rVV10": -2.55, "rev-vdW-DF2": -2.49}}, "formation_energy_when_neutral_eV": {"from bcc Nb, F₂ gas, bcc W and α-S": {"HSE06": -2.39, "r²SCAN+rVV10": -2.71, "rev-vdW-DF2": -2.32}, "on the two limits": "They are lower bounds, since a guest's own compounds with the host's elements may form first, which can raise them by several eV.", "W-rich, with Nb from bcc Nb and F from F₂ gas": {"HSE06": -3.76, "r²SCAN+rVV10": -3.98, "rev-vdW-DF2": -3.56}, "S-rich, with Nb from bcc Nb and F from F₂ gas": {"HSE06": -5.14, "r²SCAN+rVV10": -5.26, "rev-vdW-DF2": -4.81}}, "energy_to_part_it_into_its_two_neutral_defects_eV": {"HSE06": 1.94, "r²SCAN+rVV10": 1.83, "rev-vdW-DF2": 1.79}, "charge_with_the_Fermi_level_at_mid_gap": {"HSE06": "0", "screened hybrid": "0", "r²SCAN+rVV10": "0", "rev-vdW-DF2": "0"}, "charges_stable_within_the_gap": {"HSE06": [0, -1], "screened hybrid": [1, 0, -1]}, "charge_transition_levels": [{"transition": "(+1/0)", "caution": "Some of these results are doubtful; see the notes after them.", "from_the_vacuum_eV": {"HSE06": -6.38, "screened hybrid": -6.37}, "above_the_valence_band_eV": {"HSE06": -0.27, "screened hybrid": 0.06}, "below_the_conduction_band_eV": {"HSE06": 2.63, "screened hybrid": 2.86}, "notes_on_the_results": {"caution": ["The defect overlaps its images, so this value depends on the cell's size."]}}, {"transition": "(0/-1)", "from_the_vacuum_eV": {"HSE06": -3.95, "screened hybrid": -3.94, "r²SCAN+rVV10": -3.95, "rev-vdW-DF2": -4.0, "r²SCAN+rVV10 with spin–orbit coupling": -3.95}, "above_the_valence_band_eV": {"HSE06": 2.16, "screened hybrid": 2.49, "r²SCAN+rVV10": 2.01, "rev-vdW-DF2": 1.93, "r²SCAN+rVV10 with spin–orbit coupling": 1.77}, "below_the_conduction_band_eV": {"HSE06": 0.2, "screened hybrid": 0.44, "r²SCAN+rVV10": -0.03, "rev-vdW-DF2": -0.07, "r²SCAN+rVV10 with spin–orbit coupling": -0.06}}], "agreement_of_the_methods": "HSE06, r²SCAN+rVV10 and rev-vdW-DF2 agree on the sign of the formation energy from the elements, and span 0.39 eV, or 14% of the largest. HSE06, screened hybrid, r²SCAN+rVV10 and rev-vdW-DF2 agree on its charge at mid-gap. From the vacuum, the 2 functionals' (+1/0) levels span 0.01 eV, or 0% of HSE06's gap. From the vacuum, the 4 functionals' (0/-1) levels span 0.06 eV, or 3% of HSE06's gap.", "states": [{"charge": 1, "method": "HSE06", "net_spin_μB": 1, "structure": "One Nb lies on a site of W, with 1 F at 2.21 Å, 5 S at 2.42 (×3) and 2.44 (×2) Å and 6 W at 3.15 (×4) and 3.22 (×2) Å. One F lies 0.36 Å inwards and 0.07 Å sideways from a site of S, with 2 W at 2.19 Å and 1 Nb at 2.21 Å. The two sites are 2.40 Å apart. The Nb and the F are 2.20 Å apart.", "largest_moments_μB": ["W 0.13", "W 0.13", "Nb 0.11"], "Bader_charges_e": ["Nb +1.74", "F -0.74"], "one_electron_levels_in_the_gap_eV": {"HSE06": ["0.23: down, empty, 56% on W, 35% on S, 8% on Nb"]}, "charge_correction_eV": 0.74, "nearest_atoms": ["Nb 0.00 -0.92 -0.06", "F 0.00 0.92 1.15", "W -1.58 1.78 -0.09", "W 1.58 1.79 -0.09", "S 1.59 -1.86 1.53", "S -1.59 -1.86 1.53", "S 1.60 -1.91 -1.60", "S -1.59 -1.91 -1.60", "S 0.00 0.91 -1.65", "S -1.56 3.56 1.51", "S 1.56 3.56 1.51", "S 3.11 0.87 1.51", "S -3.11 0.87 1.51", "W 3.15 -0.95 -0.04", "W -3.15 -0.95 -0.04", "W 1.61 -3.71 -0.01", "W -1.61 -3.71 -0.01"]}, {"charge": 0, "method": "HSE06", "net_spin_μB": 0, "structure": "One Nb lies on a site of W, with 1 F at 2.24 Å, 5 S at 2.43 Å and 6 W at 3.16 (×4) and 3.17 (×2) Å. One F lies 0.36 Å inwards and 0.06 Å sideways from a site of S, with 2 W at 2.19 Å and 1 Nb at 2.24 Å. The two sites are 2.40 Å apart. The Nb and the F are 2.24 Å apart.", "Bader_charges_e": ["Nb +1.72", "F -0.74"], "one_electron_levels_in_the_gap_eV": {"HSE06": [], "r²SCAN+rVV10 with spin–orbit coupling": ["1.60 (×2): empty"]}, "nearest_atoms": ["Nb 0.00 -0.94 -0.06", "F 0.00 0.94 1.16", "W -1.58 1.80 -0.08", "W 1.58 1.80 -0.08", "S 1.59 -1.84 1.54", "S -1.59 -1.84 1.55", "S 1.59 -1.88 -1.61", "S -1.60 -1.88 -1.61", "S 0.00 0.91 -1.64", "S -1.56 3.58 1.52", "S 1.56 3.58 1.52", "S -3.11 0.89 1.52", "S 3.11 0.89 1.52", "W 3.15 -0.93 -0.04", "W -3.15 -0.93 -0.03", "W 1.58 -3.68 -0.01", "W -1.59 -3.68 -0.01"]}, {"charge": -1, "method": "HSE06", "net_spin_μB": 1, "structure": "One Nb lies on a site of W, with 1 F at 2.17 Å, 5 S at 2.43 Å and 6 W at 3.12, 3.16, 3.18 (×3) and 3.24 Å. One F lies 0.19 Å inwards and 0.34 Å sideways from a site of S, with 1 W at 2.11 Å and 1 Nb at 2.17 Å. From it, that site's other neighbours are 1 W at 2.73 Å. The two sites are 2.40 Å apart. The Nb and the F are 2.16 Å apart.", "largest_moments_μB": ["W 0.70", "F 0.07", "W 0.05"], "Bader_charges_e": ["Nb +1.75", "F -0.76"], "one_electron_levels_in_the_gap_eV": {"HSE06": ["0.02: up, filled, 55% on W, 38% on S, 6% on Nb", "0.94: up, filled, 60% on W, 28% on S, 9% on F", "0.17: down, filled, 58% on W, 32% on S, 9% on Nb"], "r²SCAN+rVV10 with spin–orbit coupling": ["0.93: filled"]}, "charge_correction_eV": 0.79, "nearest_atoms": ["Nb 0.15 -0.84 0.01", "F -0.15 0.84 1.34", "W -1.42 1.85 -0.02", "S 1.74 -1.80 -1.57", "S 1.77 -1.76 1.57", "S -1.42 -1.80 -1.57", "S 0.17 0.99 -1.59", "S -1.45 -1.79 1.58", "W 1.84 1.92 -0.19", "S -2.99 0.95 1.55", "S -1.38 3.66 1.55", "S 3.28 0.98 1.48", "S 1.75 3.63 1.47", "W 1.75 -3.60 0.02", "W -3.00 -0.87 -0.01", "W 3.33 -0.86 -0.04", "W -1.42 -3.61 0.01"]}], "run_times": ["r²SCAN+rVV10 single point in our DFT code (48 atoms): 13 s on 4 vCPUs (AMD EPYC).", "r²SCAN+rVV10 rough relaxations of the search, up to eight in turn, in our DFT code, 16 runs (48 atoms): 46 to 1,241 s each on 4 vCPUs (AMD EPYC 9755).", "relaxations with a learned potential, and not DFT (48 atoms): 7 s on one shared H100.", "relaxations with the learned potential PET-MAD, and not DFT (48 atoms): 141 s on 16 vCPUs (AMD EPYC).", "r²SCAN+rVV10 single point in our DFT code, 5 runs (108 atoms): 25 to 130 s each on 16 vCPUs (AMD EPYC, Intel Xeon 6975P-C).", "r²SCAN+rVV10 relaxation in our DFT code, 7 runs (108 atoms): 72 to 379 s each on 16 vCPUs (AMD EPYC 9755, Intel Xeon 6975P-C).", "HSE06 single point in our DFT code (108 atoms): 15 s on one H200.", "HSE06 relaxation in our DFT code, 8 runs (108 atoms): 12 to 39 s each on one H100.", "HSE06 search for a lower electronic state in our DFT code, 4 runs (108 atoms): 46 to 59 s each on one H100.", "screened hybrid single point in our DFT code (108 atoms): 26 s on one H100.", "screened hybrid single point with a search for a lower electronic state in our DFT code, 4 runs (108 atoms): 38 to 117 s each on one H100.", "rev-vdW-DF2 single point in our DFT code (108 atoms): 22 s on 16 vCPUs (AMD EPYC).", "rev-vdW-DF2 relaxation with a search for a lower electronic state in our DFT code, 4 runs (108 atoms): 115 to 294 s each on 16 vCPUs (AMD EPYC 9755, Intel Xeon 6975P-C).", "r²SCAN+rVV10 search for a lower electronic state in our DFT code, 3 runs (108 atoms): 414 to 578 s each on 16 vCPUs (AMD EPYC 9755, Intel Xeon 6975P-C).", "r²SCAN+rVV10 spin–orbit single point in our DFT code (108 atoms): 12 s on one H200.", "r²SCAN+rVV10 spin–orbit single point with a search for a lower electronic state in our DFT code, 3 runs (108 atoms): 19 to 46 s each on one H100."]}